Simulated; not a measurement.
{"formula": "Na3LiRuO5", "space_group": "P-1", "property": "electric field gradients and quadrupole couplings", "method": {"name": "r²SCAN", "program": "dft", "known_error": "In our tests on 74 crystals, none a known magnet or with a U, 83 quadrupole couplings lay typically 10% from the measured ones, but small ones can be far off, and in four salts with nearly degenerate d orbitals Fe's Mössbauer splittings were mostly 1.6 to 3 times too large."}, "notes": ["The gradients are for atoms at rest. Vzz is the tensor's principal value of largest size. A coupling is the size of eQVzz/h, for the isotope's tabulated quadrupole moment Q (Stone, IAEA, INDC(NDS)-0833, 2021). A site's number counts its element's sites in the structure's order.", "The gradients are those of the magnetic state, whose order, uneven filling of the orbitals or slight distortion can give a site a gradient or an asymmetry that the structure's symmetry forbids. Where it makes a site's atoms differ, the largest is given. An NQR line leaves out the hyperfine field of that order, which would split it.", "The remaining notes are on the crystal's structure and ground state.", "r²SCAN can choose the wrong magnetic order, or give one to a crystal that really has none."], "caution": "Some of these results are doubtful; see the notes after them.", "structure": {"cell": {"a": 5.607, "b": 6.003, "c": 7.286, "alpha": 76.65, "beta": 72.33, "gamma": 72.9}, "sites": [["Na", "2i", 0.017, 0.2462, 0.497], ["Na", "2i", 0.1768, 0.0537, 0.1083], ["Na", "2i", 0.1994, 0.5497, 0.1049], ["Li", "2i", 0.3918, 0.8601, 0.6628], ["Ru", "2i", 0.3999, 0.341, 0.7026], ["O", "2i", 0.1506, 0.1561, 0.7809], ["O", "2i", 0.151, 0.6186, 0.771], ["O", "2i", 0.3461, 0.9194, 0.395], ["O", "2i", 0.3467, 0.4454, 0.4239], ["O", "2i", 0.4837, 0.2687, 0.9364]], "relaxed_in": "r²SCAN", "starting_structure": "a guess, made by putting other elements into another crystal's structure, and relaxing or resizing it with learned potentials"}, "values": {"sites": {"Na1": {"Vzz_1e21_V_per_m2": -1.24, "asymmetry": 0.39, "Vzz_axis": "at 35° to its shortest bond (to O)", "isotope": "23Na", "quadrupole_coupling_size_MHz": 3.12, "highest_NQR_line_MHz": 1.6}, "Na2": {"Vzz_1e21_V_per_m2": -0.58, "asymmetry": 0.65, "Vzz_axis": "at 42° to its shortest bond (to O)", "isotope": "23Na", "quadrupole_coupling_size_MHz": 1.47, "highest_NQR_line_MHz": 0.786}, "Na3": {"Vzz_1e21_V_per_m2": 1.54, "asymmetry": 0.66, "Vzz_axis": "at 87° to its shortest bond (to O)", "isotope": "23Na", "quadrupole_coupling_size_MHz": 3.88, "highest_NQR_line_MHz": 2.08}, "Li": {"Vzz_1e21_V_per_m2": 0.125, "asymmetry": 0.91, "isotope": "7Li", "quadrupole_coupling_size_MHz": 0.121, "highest_NQR_line_MHz": 0.069}, "Ru": {"Vzz_1e21_V_per_m2": 10.2, "asymmetry": 0.74, "isotope": "101Ru", "quadrupole_coupling_size_MHz": 113, "highest_NQR_line_MHz": 31.3}, "O1": {"Vzz_1e21_V_per_m2": 7.97, "asymmetry": 0.29, "isotope": "17O", "quadrupole_coupling_size_MHz": 4.93, "highest_NQR_line_MHz": 1.46}, "O2": {"Vzz_1e21_V_per_m2": -5.09, "asymmetry": 0.96, "isotope": "17O", "quadrupole_coupling_size_MHz": 3.15, "highest_NQR_line_MHz": 0.839}, "O3": {"Vzz_1e21_V_per_m2": 5.07, "asymmetry": 0.9, "isotope": "17O", "quadrupole_coupling_size_MHz": 3.14, "highest_NQR_line_MHz": 0.844}, "O4": {"Vzz_1e21_V_per_m2": -6.17, "asymmetry": 0.53, "isotope": "17O", "quadrupole_coupling_size_MHz": 3.82, "highest_NQR_line_MHz": 1.09}, "O5": {"Vzz_1e21_V_per_m2": 5.49, "asymmetry": 0.74, "isotope": "17O", "quadrupole_coupling_size_MHz": 3.4, "highest_NQR_line_MHz": 0.939}}}, "ground_state": {"method": "r²SCAN", "program": "dft", "energy_above_hull_meV_per_atom": 0, "magnetic_order": "antiferromagnetic"}, "notes_on_the_results": {"notes": ["Where the asymmetry is near 1, Vzz's sign and axis say little.", "The remaining notes are on the crystal's structure and ground state.", "Without a U, the gap in r²SCAN of a compound with moments on an open d shell can be several times too narrow.", "The ground state leaves out spin–orbit coupling, which is strong on Ru, and can change or remove the moments, and with them the order and any gap."]}, "run_times": {"this_property": ["r²SCAN single point with electric field gradients (40 atoms, 210 k-points, spin-polarised): 1.8 min on 16 vCPUs (AMD EPYC)."]}}